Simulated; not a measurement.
{"series": "Guests making the same hops into vacancies of amorphous Pd₈₀Si₂₀, in which only the guest changes", "guest": "Bi", "host": "amorphous Pd₈₀Si₂₀", "what": "One Bi atom on a site of Pd, hopping into a vacancy of that site's element beside it. A real glass needn't diffuse by vacancies, which can close up, above all when it's warm.", "method": "Plane-wave PAW DFT in our DFT code, in neutral cells at the host's own lattice, with a Gaussian smearing of 0.1 eV and no vibrational terms. r²SCAN relaxed the atoms to about 0.025 eV/Å, and ran climbing-image elastic bands to 0.06, at the one k-point (¼, ¼, ¼) and without the program's default test that a top has only one unstable direction. Its energies are single points with a search for lower electronic states, on a shifted 2×2×2 mesh, with a smooth cutoff centred on 510 eV, and are extrapolated to no smearing. PBEsol and RPBE have the same structures, scaled to the host's volume in that functional, with no relaxation or search of their own, so a very low barrier can come out negative. They start from r²SCAN's state, or for a foreign guest from V to Ni afresh, with a moment on it.", "search": "The learned potential PET-MAD-S 1.6 tried 24 random vacancies, each with up to three of its nearest like atoms. 17 stayed open at both ends of a hop with a barrier, and each took its easiest such hop. r²SCAN ran 12 of them for the host's own atom, and these are among those that it confirmed. So they aren't a fair sample of all its sites, and probably favour that atom over a guest. A guest starts from that atom's band. The potential also relaxed three bowed paths for it, and r²SCAN ran the lowest that went another way, if that was about as low. Other neighbours' hops, and the vacancy's way back round the guest, weren't tried.", "definitions": "The substitution energy is that of exchanging a host atom for the guest, with both elements as reservoirs. It and the binding count from any lower state to which the host relaxed once its atom was put back (host_settled_by_eV). A vacancy's formation energy is against its own element too. The binding is positive where the guest makes the vacancy cheaper to form. The barrier is the path's top over its start. The activation over the host's own atom is the guest's barrier, less that atom's on the same hop and less the binding. An element's reference is its crystal, relaxed in each functional: rhombohedral Bi; face-centred cubic Pd (μB an atom: 0.4 in r²SCAN, 0.2 in PBEsol, 0.4 in RPBE, though the real metal is no magnet). A rate is (kT/h) exp(−barrier/kT), with that prefactor assumed, for a guest that is already at the start. It ignores the hop back, and so is no rate of diffusion. Neighbours lie within 0.45 Å of the sum of the two covalent radii. Charges and volumes are Bader's, and are null where the program warned of unstable basins at or beside the guest, and for Be, whose charges proved erratic. Moments are Hirshfeld's, and in a host that is otherwise no magnet a small one on the cell alone may be an artefact. atoms_near lists those within 3.6 Å of the guest, by their x, y and z from it in Å. band is at the one k-point, and gives each image's distance of the guest from its start in Å, and its energy in eV. Of the other bands, an unfinished one was usually stopped as too high, so its top is no saddle, and one to no well ends under 0.05 eV below its top. band's_warnings are the program's own codes. estimated_change_at_a_relaxed_volume_eV comes from the pressures and the bulk modulus, and isn't included in any value.", "lab_check": "This missed its check. In 16 cases in Pd–Cu–Si and Fe–Ni–B glasses, changes between guests in the main method's mean activation over the host's own atom were set against those in measured activation energies of diffusion (as tabulated by Faupel et al., Rev. Mod. Phys., 2003). They were off by a mean of 0.92 eV, or 105% of their measured size, and 20 of the 45 over 0.3 eV had the right sign. No barrier, binding, substitution energy or vacancy's energy was checked by itself.", "known_errors": "Sites differ, and one guest's barriers in one host scatter by a median 60% of their mean. A missed path leaves a barrier too high. Twice as many bowed paths from another seed moved 48 barriers by a mean of 0.000 eV (0.0% of their mean size). Going from the one k-point to the mesh moved 1309 barriers of voids and vacancies by a mean of 0.05 eV (5% of their mean size), and a 3×3×3 mesh then moved 16 voids' barriers by a mean of 0.02 eV (1% of their mean size). VASP's r²SCAN, on the same structures, differed from 23 barriers by a mean of 0.005 eV (0.5% of their mean size). The test of a top's order left 13 voids' barriers unchanged, 12 of them in metallic glasses. Three more, in trial cells of nitrides, gave no comparison, as the repeat found a lower start. No larger cell was tried.", "the_host": {"cells": "3 periodic cells with no surface, chosen from four or five for a low energy and no strong Bragg peak, though so small a cell can be partly ordered or demixed. Learned potentials quenched them from the melt (NEP89, under 1 GPa, at about 2 and 8 K/ps). The learned PET-MAD-S 1.6 annealed each briefly and kept whichever of 490 or more local disturbances, swaps of unlike atoms among them, lowered it, and r²SCAN relaxed it to about zero stress. Such a glass can still settle further, and a deposited film can be more porous, less pure or crystalline.", "atoms_in_a_cell": {"Pd": 80, "Si": 20}, "in_r²SCAN_without_spin": {"density_g_cm3": 10.2, "one_cell's_rough_bulk_modulus_GPa": 170, "states_at_the_Fermi_level_per_eV_and_atom": 0.42, "mean_Bader_charges_e": {"Pd": -0.27, "Si": 1.08}}}, "over_the_hops": {"on_Pd_sites": {"substitution_energy_eV": {"count": 4, "mean": {"r²SCAN": 1.07, "PBEsol": 0.84, "RPBE": 0.89}, "r²SCAN's_range": [0.24, 1.75], "r²SCAN's_standard_error": 0.38, "methods'_agreement_beyond_0.05_eV": {"on_each_member's_sign": {"agree": 3, "disagree": 0, "too_close_to_tell": 1}, "on_each_pair's_order": {"agree": 5, "disagree": 0, "too_close_to_tell": 1}}}, "binding_to_the_vacancy_eV": {"count": 3, "mean": {"r²SCAN": 0.46, "PBEsol": 0.47, "RPBE": 0.4}, "r²SCAN's_range": [0.36, 0.54], "r²SCAN's_standard_error": 0.05, "methods'_agreement_beyond_0.05_eV": {"on_each_member's_sign": {"agree": 3, "disagree": 0}, "on_each_pair's_order": {"agree": 2, "disagree": 0, "too_close_to_tell": 1}}}, "barrier_eV": {"count": 3, "mean": {"r²SCAN": 0.22, "PBEsol": 0.18, "RPBE": 0.17}, "r²SCAN's_range": [0.14, 0.28], "r²SCAN's_standard_error": 0.04, "methods'_agreement_beyond_0.05_eV": {"on_each_member's_sign": {"agree": 3, "disagree": 0}, "on_each_pair's_order": {"agree": 1, "disagree": 0, "too_close_to_tell": 2}}}, "activation_over_the_host's_own_atom_eV": {"count": 3, "mean": {"r²SCAN": -0.56, "PBEsol": -0.5, "RPBE": -0.54}, "r²SCAN's_range": [-0.73, -0.25], "r²SCAN's_standard_error": 0.15, "methods'_agreement_beyond_0.05_eV": {"on_each_member's_sign": {"agree": 3, "disagree": 0}, "on_each_pair's_order": {"agree": 2, "disagree": 1}}}}}, "hops": [{"hop": 1, "cell": 1, "between_sites_of": "Pd", "doubts": ["Some of these results are doubtful; see the notes after them."], "barrier_eV": {"r²SCAN": 0.28, "PBEsol": 0.27, "RPBE": 0.19}, "end_over_start_eV": {"r²SCAN": 0.1, "PBEsol": 0.01, "RPBE": 0.05}, "substitution_energy_eV": {"r²SCAN": 0.24, "PBEsol": 0.01, "RPBE": 0.15}, "binding_to_the_vacancy_eV": {"r²SCAN": 0.36, "PBEsol": 0.37, "RPBE": 0.31}, "activation_over_the_host's_own_atom_eV": {"r²SCAN": -0.25, "PBEsol": -0.28, "RPBE": -0.28}, "barrier_of_the_host's_own_atom_eV": {"r²SCAN": 0.18, "PBEsol": 0.19, "RPBE": 0.17}, "vacancy's_formation_energy_with_no_guest_eV": {"PBEsol": 1.27, "RPBE": 0.98}, "log10_of_the_hop's_rate_per_s": {"100 °C": {"r²SCAN": 9.1, "PBEsol": 9.2, "RPBE": 10.3, "spread": 1.2}, "400 °C": {"r²SCAN": 11.0, "PBEsol": 11.1, "RPBE": 11.7, "spread": 0.7}}, "in_r²SCAN": {"with_no_vacancy": {"distance_from_the_site_Å": 0.1, "neighbours": {"Pd": {"count": 10, "shortest_Å": 2.72, "mean_Å": 2.9}}, "charge_e": 0.63, "volume_Å³": 19.5, "moment_μB": 0.0}, "at_the_start": {"neighbours": {"Pd": {"count": 9, "shortest_Å": 2.72, "mean_Å": 2.9}}, "charge_e": 0.63, "volume_Å³": 21.1, "moment_μB": 0.0, "atoms_near": "Pd 0.25 -2.06 1.75; Pd -0.03 2.13 -1.74; Pd -0.95 -2.51 -0.74; Pd -1.68 2.24 0.66; Pd 2.01 0.22 2.10; Pd -1.16 0.21 2.69; Pd 1.97 0.12 -2.17; Pd -0.93 -0.50 -2.78; Pd 2.43 2.15 -0.18; Si 3.29 -0.02 -0.17; Pd 0.73 2.75 1.88; Pd -2.56 -2.05 1.50"}, "at_the_top": {"neighbours": {"Pd": {"count": 8, "shortest_Å": 2.72, "mean_Å": 2.86}}, "charge_e": 0.67, "volume_Å³": 21.1, "moment_μB": 0.0, "atoms_near": "Pd 1.12 -1.72 1.77; Pd -0.87 2.43 0.93; Pd -0.09 -2.69 -0.62; Pd 0.11 -0.61 -2.70; Pd 0.88 2.17 -1.56; Pd -0.37 0.39 2.87; Pd -1.74 -1.82 1.58; Pd -2.56 0.18 -1.82; Si -1.59 2.31 -1.50; Pd 2.81 0.14 -2.09; Si 3.51 -0.30 0.10; Si -2.61 -2.41 -0.49"}, "moving_most_across_the_top": "Si, 3.5 Å from the guest", "at_the_end": {"neighbours": {"Pd": {"count": 9, "shortest_Å": 2.69, "mean_Å": 2.93}}, "charge_e": 0.69, "volume_Å³": 20.7, "moment_μB": 0.0}, "jump_Å": 1.81, "neighbours_left_behind": 3, "other_atoms_that_moved_over_1_Å": ["Si 1.3"], "band": [[0.0, 0.0], [0.0, 0.03], [0.1, 0.01], [0.3, 0.06], [0.9, 0.2], [1.2, 0.01], [1.3, 0.02], [1.4, 0.1], [1.6, 0.12], [1.8, 0.0], [1.8, -0.06]], "moved_with_spin": false, "rise_in_the_cell's_pressure_from_start_to_top_GPa": 0.12, "estimated_change_at_a_relaxed_volume_eV": {"barrier": 0.0}}, "notes_on_the_results": {"doubts": ["At the start, a host atom lies over 1 Å from its place in the hop of the host's own atom."]}}, {"hop": 2, "cell": 1, "between_sites_of": "Pd", "barrier_eV": {"r²SCAN": 0.14, "PBEsol": 0.11, "RPBE": 0.13}, "end_over_start_eV": {"r²SCAN": -0.07, "PBEsol": 0.05, "RPBE": -0.04}, "substitution_energy_eV": {"r²SCAN": 0.6, "PBEsol": 0.37, "RPBE": 0.45}, "binding_to_the_vacancy_eV": {"r²SCAN": 0.54, "PBEsol": 0.51, "RPBE": 0.5}, "activation_over_the_host's_own_atom_eV": {"r²SCAN": -0.73, "PBEsol": -0.5, "RPBE": -0.69}, "barrier_of_the_host's_own_atom_eV": {"r²SCAN": 0.32, "PBEsol": 0.11, "RPBE": 0.32}, "vacancy's_formation_energy_with_no_guest_eV": {"r²SCAN": 1.43, "PBEsol": 1.51, "RPBE": 1.29}, "log10_of_the_hop's_rate_per_s": {"100 °C": {"r²SCAN": 11.1, "PBEsol": 11.4, "RPBE": 11.2, "spread": 0.3}, "400 °C": {"r²SCAN": 12.1, "PBEsol": 12.3, "RPBE": 12.2, "spread": 0.2}}, "in_r²SCAN": {"with_no_vacancy": {"distance_from_the_site_Å": 0.1, "neighbours": {"Pd": {"count": 11, "shortest_Å": 2.72, "mean_Å": 2.93}}, "charge_e": 0.61, "volume_Å³": 19.2, "moment_μB": 0.0}, "at_the_start": {"neighbours": {"Pd": {"count": 11, "shortest_Å": 2.72, "mean_Å": 3.02}}, "charge_e": 0.66, "volume_Å³": 21.2, "moment_μB": 0.0, "atoms_near": "Pd 0.00 -2.04 1.80; Pd -1.31 2.21 -1.02; Pd 1.08 0.44 2.56; Pd 2.80 0.74 0.26; Pd 1.84 -0.35 -2.24; Pd -2.19 -0.24 -2.05; Pd -1.96 -2.39 -0.10; Si -0.02 1.16 -2.90; Pd 2.46 -1.90 0.31; Si 0.58 -3.19 -0.33; Pd 1.33 2.79 1.02; Pd -0.26 -2.19 -2.41; Pd 1.68 2.31 -1.65"}, "at_the_top": {"neighbours": {"Pd": {"count": 8, "shortest_Å": 2.68, "mean_Å": 2.99}}, "charge_e": 0.68, "volume_Å³": 21.8, "moment_μB": 0.0, "atoms_near": "Pd 0.48 -2.18 1.48; Pd -0.94 2.14 -1.40; Pd 1.63 0.33 2.22; Pd -1.49 -2.44 -0.48; Pd -1.79 -0.32 -2.42; Pd -1.54 -0.45 2.75; Pd 1.78 2.70 0.68; Pd 3.24 0.66 -0.11; Si 0.39 0.95 -3.16; Si 0.27 2.30 2.40; Si -3.09 1.11 -0.79; Si 1.00 -3.21 -0.73; Pd 2.29 -0.45 -2.53; Pd 2.86 -1.94 -0.05; Pd 2.04 2.19 -1.96; Pd 0.18 -2.21 -2.81"}, "moving_most_across_the_top": "the guest", "at_the_end": {"neighbours": {"Pd": {"count": 7, "shortest_Å": 2.69, "mean_Å": 2.89}}, "charge_e": 0.65, "volume_Å³": 22.1, "moment_μB": 0.0}, "jump_Å": 1.47, "neighbours_left_behind": 6, "other_atoms_that_moved_over_1_Å": [], "band": [[0.0, 0.0], [0.1, 0.01], [0.2, 0.03], [0.6, 0.09], [0.9, 0.02], [1.2, -0.06], [1.4, -0.12], [1.5, -0.13], [1.5, -0.15], [1.5, -0.16]], "moved_with_spin": false, "rise_in_the_cell's_pressure_from_start_to_top_GPa": -0.05, "estimated_change_at_a_relaxed_volume_eV": {"barrier": 0.0}}}, {"hop": 3, "cell": 2, "between_sites_of": "Pd", "no_barrier": "The guest hardly rests at its start, as its path rises by under 0.05 eV, on the band or in the single points.", "no_binding": "The pair falls from its start with hardly any barrier, so that is no resting place.", "substitution_energy_eV": {"r²SCAN": 1.75, "PBEsol": 1.48, "RPBE": 1.53}, "barrier_of_the_host's_own_atom_eV": {"r²SCAN": 0.32, "PBEsol": 0.37, "RPBE": 0.31}, "vacancy's_formation_energy_with_no_guest_eV": {"r²SCAN": 1.72, "PBEsol": 1.92, "RPBE": 1.55}, "in_r²SCAN": {"with_no_vacancy": {"distance_from_the_site_Å": 0.1, "neighbours": {"Pd": {"count": 10, "shortest_Å": 2.68, "mean_Å": 2.85}, "Si": {"count": 1, "shortest_Å": 2.85, "mean_Å": 2.85}}, "charge_e": 0.64, "volume_Å³": 18.0, "moment_μB": 0.0}, "at_the_start": {"neighbours": {"Pd": {"count": 9, "shortest_Å": 2.65, "mean_Å": 2.88}, "Si": {"count": 2, "shortest_Å": 2.75, "mean_Å": 2.89}}, "charge_e": 0.63, "volume_Å³": 19.7, "moment_μB": 0.0, "atoms_near": "Pd 0.51 0.84 -2.46; Pd -2.05 -0.33 -1.70; Si 1.92 -1.71 0.99; Pd -2.42 -0.67 1.19; Pd 2.22 -1.13 -1.26; Pd 0.01 -1.14 2.56; Pd 0.69 2.52 1.10; Si -1.46 1.43 2.24; Pd -1.74 2.48 -0.05; Pd 2.64 1.56 -0.73; Pd 2.40 0.47 2.06; Si 0.47 2.90 -1.27; Si -1.59 -2.91 1.35"}}}, {"hop": 4, "cell": 3, "between_sites_of": "Pd", "doubts": ["Some of these results are doubtful; see the notes after them."], "barrier_eV": {"r²SCAN": 0.23, "PBEsol": 0.16, "RPBE": 0.19}, "end_over_start_eV": {"r²SCAN": -0.25, "PBEsol": -0.38, "RPBE": -0.29}, "substitution_energy_eV": {"r²SCAN": 1.69, "PBEsol": 1.5, "RPBE": 1.45}, "binding_to_the_vacancy_eV": {"r²SCAN": 0.48, "PBEsol": 0.52, "RPBE": 0.38}, "activation_over_the_host's_own_atom_eV": {"r²SCAN": -0.7, "PBEsol": -0.72, "RPBE": -0.64}, "barrier_of_the_host's_own_atom_eV": {"r²SCAN": 0.45, "PBEsol": 0.36, "RPBE": 0.44}, "vacancy's_formation_energy_with_no_guest_eV": {"r²SCAN": 1.2, "PBEsol": 1.44, "RPBE": 1.07}, "log10_of_the_hop's_rate_per_s": {"100 °C": {"r²SCAN": 9.8, "PBEsol": 10.7, "RPBE": 10.3, "spread": 0.9}, "400 °C": {"r²SCAN": 11.4, "PBEsol": 12.0, "RPBE": 11.7, "spread": 0.6}}, "in_r²SCAN": {"with_no_vacancy": {"distance_from_the_site_Å": 0.2, "neighbours": {"Pd": {"count": 9, "shortest_Å": 2.76, "mean_Å": 2.91}, "Si": {"count": 1, "shortest_Å": 2.85, "mean_Å": 2.85}}, "charge_e": 0.52, "volume_Å³": 20.1, "moment_μB": 0.0}, "at_the_start": {"neighbours": {"Pd": {"count": 8, "shortest_Å": 2.75, "mean_Å": 2.93}, "Si": {"count": 1, "shortest_Å": 2.93, "mean_Å": 2.93}}, "charge_e": 0.55, "volume_Å³": 21.7, "moment_μB": 0.0, "atoms_near": "Pd -0.04 -1.23 2.46; Pd 0.24 2.70 -0.61; Pd 2.49 0.79 -0.97; Pd 0.62 -0.96 -2.55; Si -2.29 -0.44 1.77; Pd -2.15 -0.87 -1.85; Pd -0.28 2.24 2.06; Pd 2.33 1.02 1.78; Si -0.79 1.00 -2.94; Pd -2.45 1.88 -0.91; Si 2.27 -1.43 1.91; Pd 2.57 -2.10 -0.49"}, "at_the_top": {"neighbours": {"Pd": {"count": 7, "shortest_Å": 2.7, "mean_Å": 2.92}}, "charge_e": 0.62, "volume_Å³": 21.6, "moment_μB": 0.0, "atoms_near": "Pd -0.11 -0.14 2.69; Pd 0.39 0.11 -2.71; Pd 2.61 -1.17 -0.37; Pd -2.31 0.11 -1.74; Pd 2.27 1.67 -0.83; Si -2.31 0.61 1.94; Si 2.21 -0.51 2.13; Pd 0.63 -2.62 1.60; Pd 0.63 -2.58 -1.68; Si -0.87 2.16 -2.26; Pd -2.26 -1.78 1.73; Pd 2.14 1.91 1.92; Pd -2.15 -2.65 -0.90; Pd 0.07 3.53 -0.44"}, "moving_most_across_the_top": "the guest", "at_the_end": {"neighbours": {"Pd": {"count": 8, "shortest_Å": 2.71, "mean_Å": 2.86}}, "charge_e": 0.67, "volume_Å³": 20.8, "moment_μB": 0.0}, "jump_Å": 2.2, "neighbours_left_behind": 6, "other_atoms_that_moved_over_1_Å": ["Si 1.1"], "band": [[0.0, 0.0], [0.3, 0.08], [1.0, 0.21], [1.7, 0.13], [1.9, 0.06], [2.0, -0.07], [2.2, -0.13]], "moved_with_spin": false, "rise_in_the_cell's_pressure_from_start_to_top_GPa": -0.15, "estimated_change_at_a_relaxed_volume_eV": {"barrier": 0.01}}, "notes_on_the_results": {"doubts": ["At the start, a host atom lies over 1 Å from its place in the hop of the host's own atom.", "At the end, a host atom lies over 1 Å from its place in the hop of the host's own atom."]}}], "run_times": ["r²SCAN relaxations and elastic bands in our DFT code, for a hop into a vacancy, 4 runs (99 atoms): 26 to 36 s each on one H200.", "searches for lower electronic states, and single points in r²SCAN, PBEsol and RPBE, in our DFT code, 4 runs (99 atoms): 2,471 to 2,570 s each on 16 vCPUs (AMD EPYC, Intel Xeon).", "a search for paths on the learned potential PET-MAD-S 1.6, 4 runs (99 atoms): 45 to 556 s each on 4 vCPUs (Intel Xeon).", "r²SCAN relaxations and elastic bands in our DFT code, for a hop into a vacancy, 4 runs (99 atoms): 31 to 69 s each on one H100.", "searches for lower electronic states, and single points in r²SCAN, PBEsol and RPBE, in our DFT code, 9 runs (99 to 100 atoms): 32 to 92 s each on one H100.", "r²SCAN relaxations in our DFT code, of a guest on the host's site, 4 runs (100 atoms): 160 to 276 s each on 8 vCPUs (AMD EPYC 9755, Intel Xeon 6975P-C).", "r²SCAN relaxation of an element's crystal in our DFT code, 2 runs (1 to 2 atoms): 9 to 18 s each on 8 vCPUs (AMD EPYC).", "PBEsol relaxation of an element's crystal in our DFT code, 2 runs (1 to 2 atoms): 9 to 12 s each on 8 vCPUs (AMD EPYC).", "RPBE relaxation of an element's crystal in our DFT code, 2 runs (1 to 2 atoms): 8 to 13 s each on 8 vCPUs (AMD EPYC).", "searches for lower electronic states, and single points in r²SCAN, PBEsol and RPBE, in our DFT code, 2 runs (100 atoms): 31 to 34 s each on one H200."]}